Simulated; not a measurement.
{"series": "Displacing an atom X, bonded to 4 A, in crystals AX of the zinc blende structure, with the kick's direction fixed (random direction 6, along [0.17 −1 0.01], 48° from pointing at a bonded neighbour)", "what_changes": "the crystal", "about": "These values are gathered from the members' own records, and the series may have further members that aren't given here. A pair of members is compared in the methods that have both. The methods disagree on it if two put it in opposite orders, each by more than any stated margin, and it's otherwise too close to tell if one is within that margin. Signs are counted likewise. A percentage is null where the mean size is within the margin. Agreement between methods doesn't show that they're right.", "quantities": [{"quantity": "the threshold displacement energy for any lasting damage, in eV", "methods_and_checks": ["Molecular dynamics in r²SCAN, in VASP, from rest, in cells of about 140 to 200 atoms. The damage may be among any of the crystal's elements, and not only the struck one. In tetrahedral semiconductors this method passed its check against measurements. It sets r²SCAN's least threshold for a vacancy and an interstitial, over 10 to 16 directions, against one study's least threshold for each atom, as measured by irradiation with electrons: Si in Si, 10.4 against 12.9 eV (−19%, Loferski and Rappaport, Phys. Rev. 111, 432 (1958)); Ge in Ge, 9.52 against 14.5 eV (−34%, Loferski and Rappaport, Phys. Rev. 111, 432 (1958)); C in diamond, 31.1 against 35 eV (−11%, Phys. Rev. B 14, 3690 (1976)); C in SiC (3C), 18 against 21 eV (−14%, Limoge, C. R. Physique 9, 370 (2008)); As in GaAs, 10.4 against 10 eV (+4%, Barry et al., IEEE Trans. Nucl. Sci. 37, 1726 (1990)); P in InP, 10.4 against 8 eV (+30%, Massarani and Bourgoin, Phys. Rev. B 34, 2470 (1986)); Ga in GaN, 23.7 against 19 eV (+25%, IEEE Trans. Nucl. Sci. (2002)). The median error is 19%, against a pass mark of 25%. Of the 13 pairs whose measured values differ by a factor of 1.5 or more, 11 are in the right order, against a mark of 80%, and the error in their log ratios is 32% of those ratios' size, against a mark of 50%. Our rule for an empty site was changed after InP's first results had been seen. That is 7 of the 14 atoms that were planned, and the rest were left out for their cost and their little use in chips. Indium in InP wasn't among them, as its two measurements disagree (3 to 4 eV, and 6.7), but our 10.4 eV is at least 55% over both, and with 6.7 the pairs' order would just miss its mark. Our damage may be among any element and has to last only a picosecond or less, whereas a measurement is put down to one element, and sees only defects that last far longer."], "members": [{"member": "As in AlAs", "r²SCAN": 16.4, "RPBE": 13.7}, {"member": "As in GaAs", "r²SCAN": 15.0}, {"member": "C in SiC", "r²SCAN": 19.7}, {"member": "Ge in SiGe", "note": "This ordered crystal stands in for the alloy in chips, which is random.", "r²SCAN": 18.0, "RPBE": 15.0}, {"member": "N in BN", "r²SCAN": 28.4}, {"member": "P in GaP", "r²SCAN": 16.4}, {"member": "P in InP", "note": "In this direction the damage was watched three times as long as in others, since that of one kick had healed, or seemed to change, after the usual time. At 17.2 eV the total energy drifted by -0.8 eV, or 4% of the kick.", "r²SCAN": 16.4}, {"member": "Sb in AlSb", "r²SCAN": 13.7}, {"member": "Sb in GaSb", "note": "At 17.2 eV a site of Ga is filled only by an atom of Sb that is 0.53 bonds from it, and could also be called empty, so the threshold for a vacancy may rest on our rule for an empty site.", "r²SCAN": 15.0}], "agreement": {"margin": 1.0, "RPBE against r²SCAN": {"on_each_member's_sign": {"agree": 2, "disagree": 0}, "on_each_pair's_order": {"agree": 1, "disagree": 0}, "mean_difference": -2.85, "mean_absolute_difference_as_percent_of_the_mean_size": 16.6, "mean_absolute_difference_in_changes_between_members_as_percent_of_their_mean_size": 18.8}}}, {"quantity": "the threshold displacement energy for a vacancy and an interstitial, in eV", "methods_and_checks": ["Molecular dynamics in r²SCAN, in VASP, from rest, in cells of about 140 to 200 atoms. The damage may be among any of the crystal's elements, and not only the struck one. In tetrahedral semiconductors this method passed its check against measurements. It sets r²SCAN's least threshold for a vacancy and an interstitial, over 10 to 16 directions, against one study's least threshold for each atom, as measured by irradiation with electrons: Si in Si, 10.4 against 12.9 eV (−19%, Loferski and Rappaport, Phys. Rev. 111, 432 (1958)); Ge in Ge, 9.52 against 14.5 eV (−34%, Loferski and Rappaport, Phys. Rev. 111, 432 (1958)); C in diamond, 31.1 against 35 eV (−11%, Phys. Rev. B 14, 3690 (1976)); C in SiC (3C), 18 against 21 eV (−14%, Limoge, C. R. Physique 9, 370 (2008)); As in GaAs, 10.4 against 10 eV (+4%, Barry et al., IEEE Trans. Nucl. Sci. 37, 1726 (1990)); P in InP, 10.4 against 8 eV (+30%, Massarani and Bourgoin, Phys. Rev. B 34, 2470 (1986)); Ga in GaN, 23.7 against 19 eV (+25%, IEEE Trans. Nucl. Sci. (2002)). The median error is 19%, against a pass mark of 25%. Of the 13 pairs whose measured values differ by a factor of 1.5 or more, 11 are in the right order, against a mark of 80%, and the error in their log ratios is 32% of those ratios' size, against a mark of 50%. Our rule for an empty site was changed after InP's first results had been seen. That is 7 of the 14 atoms that were planned, and the rest were left out for their cost and their little use in chips. Indium in InP wasn't among them, as its two measurements disagree (3 to 4 eV, and 6.7), but our 10.4 eV is at least 55% over both, and with 6.7 the pairs' order would just miss its mark. Our damage may be among any element and has to last only a picosecond or less, whereas a measurement is put down to one element, and sees only defects that last far longer."], "members": [{"member": "As in AlAs", "r²SCAN": 16.4}, {"member": "As in GaAs", "r²SCAN": 15.0}, {"member": "C in SiC", "r²SCAN": 19.7}, {"member": "Ge in SiGe", "note": "This ordered crystal stands in for the alloy in chips, which is random.", "r²SCAN": 18.0}, {"member": "N in BN", "r²SCAN": 28.4}, {"member": "P in GaP", "r²SCAN": 16.4}, {"member": "P in InP", "note": "In this direction the damage was watched three times as long as in others, since that of one kick had healed, or seemed to change, after the usual time. At 17.2 eV the total energy drifted by -0.8 eV, or 4% of the kick.", "r²SCAN": 16.4}, {"member": "Sb in AlSb", "r²SCAN": 13.7}, {"member": "Sb in GaSb", "note": "At 17.2 eV a site of Ga is filled only by an atom of Sb that is 0.53 bonds from it, and could also be called empty, so the threshold for a vacancy may rest on our rule for an empty site.", "r²SCAN": 18.0}]}, {"quantity": "the energy stored in the relaxed damage that the weakest damaging kick leaves, in eV", "methods_and_checks": ["Single points in VASP, without spin, on the damage that r²SCAN's molecular dynamics left, relaxed in r²SCAN. The members' damage may be of different kinds. These energies haven't been checked against measurements."], "members": [{"member": "As in AlAs", "r²SCAN": 7.84, "PBEsol": 6.72, "RPBE": 7.19, "HSE06": 7.73}, {"member": "As in GaAs", "r²SCAN": 7.42, "PBEsol": 6.49, "RPBE": 6.92, "HSE06": 7.39}, {"member": "C in SiC", "r²SCAN": 11.51, "PBEsol": 10.44, "RPBE": 10.72, "HSE06": 11.48}, {"member": "Ge in SiGe", "note": "This ordered crystal stands in for the alloy in chips, which is random.", "r²SCAN": 6.86, "PBEsol": 5.36, "RPBE": 5.5, "HSE06": 7.11}, {"member": "N in BN", "r²SCAN": 15.42, "PBEsol": 14.82, "RPBE": 15.24, "HSE06": 15.37}, {"member": "P in GaP", "r²SCAN": 7.84, "PBEsol": 6.92, "RPBE": 7.26, "HSE06": 7.83}, {"member": "P in InP", "note": "In this direction the damage was watched three times as long as in others, since that of one kick had healed, or seemed to change, after the usual time. At 17.2 eV the total energy drifted by -0.8 eV, or 4% of the kick.", "r²SCAN": 6.15, "PBEsol": 5.45, "RPBE": 5.66, "HSE06": 6.21}, {"member": "Sb in AlSb", "r²SCAN": 7.14, "PBEsol": 5.97, "RPBE": 6.21, "HSE06": 7.22}, {"member": "Sb in GaSb", "note": "At 17.2 eV a site of Ga is filled only by an atom of Sb that is 0.53 bonds from it, and could also be called empty, so the threshold for a vacancy may rest on our rule for an empty site.", "r²SCAN": 1.42, "PBEsol": 1.23, "RPBE": 1.27, "HSE06": 1.56}], "agreement": {"margin": 0.2, "all methods": {"on_each_member's_sign": {"agree": 9, "disagree": 0}, "on_each_pair's_order": {"agree": 32, "disagree": 0, "too_close_to_tell": 4}}, "PBEsol against r²SCAN": {"on_each_member's_sign": {"agree": 9, "disagree": 0}, "on_each_pair's_order": {"agree": 34, "disagree": 0, "too_close_to_tell": 2}, "mean_difference": -0.911, "mean_absolute_difference_as_percent_of_the_mean_size": 11.5, "mean_absolute_difference_in_changes_between_members_as_percent_of_their_mean_size": 10.6}, "RPBE against r²SCAN": {"on_each_member's_sign": {"agree": 9, "disagree": 0}, "on_each_pair's_order": {"agree": 34, "disagree": 0, "too_close_to_tell": 2}, "mean_difference": -0.626, "mean_absolute_difference_as_percent_of_the_mean_size": 7.9, "mean_absolute_difference_in_changes_between_members_as_percent_of_their_mean_size": 10.5}, "HSE06 against r²SCAN": {"on_each_member's_sign": {"agree": 9, "disagree": 0}, "on_each_pair's_order": {"agree": 33, "disagree": 0, "too_close_to_tell": 3}, "mean_difference": 0.0333, "mean_absolute_difference_as_percent_of_the_mean_size": 1.1, "mean_absolute_difference_in_changes_between_members_as_percent_of_their_mean_size": 3.1}}}]}